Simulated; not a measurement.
{"formula": "Tm2O2(CN2)", "space_group": "P-3m1", "property": "infrared spectrum", "method": {"name": "r²SCAN, from the harmonic vibrations at Γ and the Born charges", "program": "our DFT code", "known_error": "In our tests of r²SCAN on 200 measured infrared and Raman lines of 41 crystals, half of the frequencies were within 1.6% and nine in ten within 7%, soft ones worst, but no intensity was compared with a measurement; none of those tests used our PAW files with 4f in the core."}, "notes": ["By symmetry, the optical modes are 3A1g + 3Eg, seen in Raman spectra alone; and 3A2u + 3Eu, seen in infrared spectra alone.", "Only a few kinds of bond are examined in naming a mode's motion, so it may also stretch others.", "The lines are at their harmonic, transverse frequencies. Stability away from Γ wasn't calculated. Intensities are areas, averaged over directions and for a mole of the formula as it's written. A relative one has the largest as 100, and is null where symmetry forbids the line. Brackets give the direction of the field that is absorbed. Only the main shares of the kinetic energy are given.", "The remaining notes are on the crystal's structure and ground state.", "Tm is calculated as trivalent, with its 4f electrons held in the core, so their moment and levels are left out. Its PAW file is pslibrary's, regenerated with an added f projector that was set by agreement with VASP.", "Tm's empty 4f level may really lie below the conduction band, and narrow the gap.", "The gap in r²SCAN is usually too narrow, unless a real 4f level lies inside it."], "structure": {"cell": {"a": 3.628, "c": 8.085}, "sites": [["Tm", "2d", "1/3", "2/3", 0.3242], ["C", "1a", 0, 0, 0], ["O", "2d", "1/3", "2/3", 0.6024], ["N", "2c", 0, 0, 0.1517]], "relaxed_in": "r²SCAN", "starting_structure": "a calculated one from the Materials Project"}, "values": {"infrared_active_lines": 6, "strongest_line_cm-1": 2145, "its_intensity_km_per_mol": 3364, "total_intensity_km_per_mol": 7015, "highest_polar_longitudinal_frequency_cm-1": 2240, "lines": [{"frequency_cm-1": 97, "symmetry": "Eg", "relative_intensity": null, "raman_active": true, "kinetic_energy": "Tm 91%"}, {"frequency_cm-1": 191, "symmetry": "A1g", "relative_intensity": null, "raman_active": true, "kinetic_energy": "Tm 99%"}, {"frequency_cm-1": 196, "symmetry": "Eu (⊥ c)", "relative_intensity": 18, "raman_active": false, "kinetic_energy": "N 59%, C 29%", "motion": "shifts CN₂ groups"}, {"frequency_cm-1": 217, "symmetry": "Eg", "relative_intensity": null, "raman_active": true, "kinetic_energy": "N 92%", "motion": "turns CN₂ groups"}, {"frequency_cm-1": 263, "symmetry": "A2u (∥ c)", "relative_intensity": 21, "raman_active": false, "kinetic_energy": "N 56%, C 21%, Tm 15%", "motion": "shifts CN₂ groups"}, {"frequency_cm-1": 446, "symmetry": "Eu (⊥ c)", "relative_intensity": 44, "raman_active": false, "kinetic_energy": "O 92%", "motion": "stretches Tm–O"}, {"frequency_cm-1": 461, "symmetry": "A2u (∥ c)", "relative_intensity": 22, "raman_active": false, "kinetic_energy": "O 84%", "motion": "stretches Tm–O"}, {"frequency_cm-1": 506, "symmetry": "A1g", "relative_intensity": null, "raman_active": true, "kinetic_energy": "O 99%", "motion": "stretches Tm–O"}, {"frequency_cm-1": 513, "symmetry": "Eg", "relative_intensity": null, "raman_active": true, "kinetic_energy": "O 96%", "motion": "stretches Tm–O"}, {"frequency_cm-1": 655, "symmetry": "Eu (⊥ c)", "relative_intensity": 3, "raman_active": false, "kinetic_energy": "C 68%, N 32%", "motion": "bends CN₂ groups"}, {"frequency_cm-1": 1333, "symmetry": "A1g", "relative_intensity": null, "raman_active": true, "kinetic_energy": "N 100%", "motion": "stretches C–N symmetrically"}, {"frequency_cm-1": 2145, "symmetry": "A2u (∥ c)", "relative_intensity": 100, "raman_active": false, "kinetic_energy": "C 71%, N 29%", "motion": "stretches C–N antisymmetrically"}]}, "ground_state": {"method": "r²SCAN", "program": "our DFT code", "energy_above_hull_meV_per_atom": 0, "magnetic_order_without_4f_moments": "none"}, "notes_on_the_results": {"notes": ["The Born charges, as means over directions and each element's atoms, are 3.80 for Tm, 1.52 for C, −2.53 for O and −2.03 for N. A line's dipole needn't follow from the mean Born charges, since their principal values run from −0.11 to 4.79 for C and from −3.69 to −1.20 for N.", "The remaining notes are on the crystal's structure and ground state.", "An estimate puts this formula's other structure higher. It rests on a stored DFT result in VASP's r²SCAN, shifted by a fit to the scale of our DFT code's r²SCAN. Only the shift depends on a structure that a learned potential relaxed."]}, "run_times": {"this_property": ["Our DFT code, r²SCAN DFPT Γ-point phonons, permittivity and Born charges with their ground state (7 atoms, 144 k-points, 192-point k-mesh for the field's response in a reduced basis, 896-point k-mesh for the sum of the electric susceptibility): 65 s on 16 vCPUs (AMD EPYC)."]}}